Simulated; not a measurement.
{"formula": "In(NH3)3Cl3", "space_group": "P-1", "property": "spin–orbit splittings at the band edges", "method": {"name": "r²SCAN with spin–orbit coupling", "program": "dft", "known_error": "In our tests on 11 semiconductors with no atom heavier than tellurium, r²SCAN's split-off energies were typically 5% under the measured ones (in Carrier and Wei, arXiv:cond-mat/0403409), while its gaps are usually too narrow, and its spin splittings have had only one test against measurement (Sakano et al., arXiv:1205.3005)."}, "notes": ["The bands, and so the gap, were made self-consistent with spin–orbit coupling, with no atom moved.", "The crystal has an inversion, which with time reversal keeps every level twofold, so no band's spins are split.", "Coordinates of k are in the reciprocal axes of the conventional cell.", "The remaining notes are on the crystal's structure and ground state.", "In a crystal of molecules, the gap in r²SCAN+rVV10 was typically 35 to 45% narrower than by G₀W₀ in our tests."], "structure": {"cell": {"a": 5.766, "b": 6.765, "c": 9.569, "alpha": 86.48, "beta": 86.17, "gamma": 86}, "sites": [["In", "1a", 0, 0, 0], ["In", "1h", 0.5, 0.5, 0.5], ["N", "2i", 0.1872, 0.9929, 0.7837], ["N", "2i", 0.1898, 0.7101, 0.0686], ["N", "2i", 0.2553, 0.3029, 0.4177], ["H", "2i", 0.0855, 0.066, 0.7113], ["H", "2i", 0.0827, 0.6288, 0.1351], ["H", "2i", 0.0879, 0.3237, 0.4585], ["H", "2i", 0.2517, 0.3161, 0.3107], ["H", "2i", 0.219, 0.8499, 0.7553], ["H", "2i", 0.3361, 0.7284, 0.1189], ["H", "2i", 0.3053, 0.1575, 0.4413], ["H", "2i", 0.2405, 0.6252, -0.0139], ["H", "2i", 0.3424, 0.0567, 0.7789], ["Cl", "2i", 0.2622, 0.8077, 0.4122], ["Cl", "2i", 0.2601, 0.4974, 0.7327], ["Cl", "2i", 0.305, 0.2015, 0.0866]], "relaxed_in": "r²SCAN+rVV10", "starting_structure": "a measured one from the Crystallography Open Database"}, "values": {"r²SCAN_gap_without_the_coupling_eV": 4.65, "r²SCAN_gap_with_the_coupling_eV": 4.65, "valence_top_at": "near k = (0.38, 0, 0)", "conduction_bottom_at": "Γ", "valence_spin_splitting_meV": 0, "valence_spin_splitting_coefficient_α_eV_Å": 0, "conduction_spin_splitting_meV": 0, "conduction_spin_splitting_coefficient_α_eV_Å": 0}, "ground_state": {"method": "r²SCAN+rVV10", "program": "dft", "energy_above_hull_meV_per_atom": 0, "magnetic_order": "none"}, "notes_on_the_results": {"notes": ["Without the coupling, neither edge is a threefold level that lies clear of the other bands, so no split-off energy is given."]}, "run_times": {"this_property": ["r²SCAN single point (32 atoms, 24 k-points): 14 s on 4 vCPUs (AMD EPYC).", "r²SCAN single point (32 atoms, 112 k-points): 13 s on 16 vCPUs (AMD EPYC).", "r²SCAN single point with band energies, 2 runs (32 atoms, 24 k-points): 7 s (bands at 29 k-points) and 14 s (bands at 107 k-points) on 16 vCPUs (AMD EPYC).", "r²SCAN+SOC single point with band energies (32 atoms, 24 k-points, with a search for the band edges over many further k-points): 18 s on 16 vCPUs (AMD EPYC).", "Together these used 15 vCPU-minutes."]}}